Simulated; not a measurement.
{"formula": "Pd3Au2In2", "space_group": "C2/m", "property": "orbital make-up of the electronic states", "method": {"name": "r²SCAN, with Löwdin's projections of the states", "program": "our DFT code", "known_error": "In our tests on 61 crystals, our DFT code and VASP agreed within 0.05 eV on a centre and 1 point on a share nine times in ten, but another choice of orbitals often changes a share by 10 to 60% of itself, and typically moves a centre by 0.1 eV, or by 0.3 for an early metal's d and 0.7 for a metal's p."}, "notes": ["Our DFT code projects the states on free atoms' orbitals, made orthogonal by Löwdin's method, and our own script averages over energy, so counts and shares are approximate.", "A shell's centre is the mean energy of the middle 80% of its filled states, over all its element's atoms, and its marks are the means around their 10% and 90% points. Its count includes its share of the bonds, so a formally empty shell has one too.", "Energies are from the Fermi level, and states are counted down to −12 eV, or −17 for In 5s and In 5p. A shell may have gaps between its marks, so its centre is a mean and needn't be a level. Weight in a distant band can pull a mark far out, and the centre too.", "Densities of states are of both spins, and are converged to about 5%, except beside narrow peaks and in dips. Those at the Fermi level are averaged over about 0.1 eV, so beside a steep edge they take in its tail.", "The rest of the states lies in shells that aren't named, such as most elements' outer s, or in no orbital, as between the atoms. Most metals' empty p shells aren't projected on, so their neighbours' counts and shares take in part of that weight.", "These states are calculated without spin–orbit coupling, which would split Au 5d and In 5p."], "structure": {"cell": {"a": 9.058, "b": 4.083, "c": 6.617, "beta": 100.39}, "sites": [["Pd", "2a", 0, 0, 0], ["Pd", "4i", 0.135, 0, 0.4285], ["Au", "4i", 0.4168, 0, 0.2786], ["In", "4i", 0.2966, 0, 0.826]], "relaxed_in": "r²SCAN", "starting_structure": "a calculated one from the Alexandria database"}, "values": {"filled_shells": {"Pd 4d": {"electrons_per_atom": 9.4, "centre_eV": -2.64, "lower_mark_eV": -4.8, "upper_mark_eV": -1.2}, "Au 5d": {"electrons_per_atom": 9.6, "centre_eV": -4.75, "lower_mark_eV": -5.9, "upper_mark_eV": -2.5}, "In 5s": {"electrons_per_atom": 1.1, "centre_eV": -6.33, "lower_mark_eV": -8.8, "upper_mark_eV": -1.3}, "In 5p": {"electrons_per_atom": 2.1, "centre_eV": -3.93, "lower_mark_eV": -7.2, "upper_mark_eV": -0.6}}, "states_at_the_fermi_level_per_eV_per_atom": 0.36, "mean_states_per_eV_per_atom_in_ranges_from_the_fermi_level": {"−1.5 to 0 eV": 0.66, "−0.3 to 0 eV": 0.39, "0 to 0.3 eV": 0.34, "0 to 1.5 eV": 0.29}, "shares_at_the_fermi_level_percent": {"Pd 4d": 34, "In 5p": 29, "In 5s": 10, "Au 5d": 8, "the rest": 19}, "states_at_the_fermi_level_per_eV_per_atom_of_its_element": {"Pd 4d": 0.28, "Au 5d": 0.11, "In 5s": 0.12, "In 5p": 0.37}}, "ground_state": {"method": "r²SCAN", "program": "our DFT code", "energy_above_hull_meV_per_atom": 74, "magnetic_order": "none"}, "notes_on_the_results": {"notes": ["Within 1.5 eV of the Fermi level the density of states, per eV and atom and averaged over about 0.1 eV, is highest (1.22) at −1.35 eV. Within 1.5 eV of the Fermi level it is lowest (0.27) at +1.35 eV."]}, "run_times": {"this_property": ["Our DFT code, r²SCAN single point with density of states (7 atoms, 600 k-points, 3,240-point k-mesh for the density of states): 27 s on 16 vCPUs (AMD EPYC)."]}}